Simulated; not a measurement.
{"formula": "Zr4In2CP", "space_group": "P-3m1", "property": "plasma frequency and Fermi velocity", "method": {"name": "r²SCAN", "program": "The DFT code and BoltzTraP2 26.3.1", "known_error": "In our tests on 28 metals, its plasma frequencies missed the measured ones by 13% in the median and were mostly too high, most of all in the magnets Fe and FeSn, at 1.7 and 2.6 times the measured."}, "notes": ["BoltzTraP2 interpolated the bands from 1121 irreducible k-points. The sums over the Fermi surface are at 300 K, without spin–orbit coupling. The plasma frequency is Drude's, unscreened. All electrons are taken to have one mean free path λ, which isn't calculated. Correlations that make electrons heavier are left out."], "structure": {"cell": {"a": 3.465, "c": 15.285}, "sites": [["Zr", "2d", "1/3", "2/3", 0.0797], ["Zr", "2d", "1/3", "2/3", 0.4005], ["In", "2d", "1/3", "2/3", 0.7594], ["C", "1a", 0, 0, 0], ["P", "1b", 0, 0, 0.5]], "relaxed_in": "r²SCAN", "starting_structure": "a calculated one from the Open Quantum Materials Database"}, "values": {"plasma_frequency_eV": 2.98, "rms_fermi_velocity_1e5_m_per_s": 3.74, "resistivity_times_mean_free_path_1e-16_ohm_m2": 23.9, "lowest_plasma_frequency_eV": 2.01, "highest_plasma_frequency_eV": 3.36, "resistivity_times_mean_free_path_along_best_axis_1e-16_ohm_m2": 18.9, "resistivity_times_mean_free_path_along_worst_axis_1e-16_ohm_m2": 51.5}, "ground_state": {"method": "r²SCAN", "program": "dft", "energy_above_hull_meV_per_atom": 42, "magnetic_order": "none"}, "notes_on_the_results": {"notes": ["The plasma frequency is 3.36 eV in the ab plane and 2.01 along c, with a root mean square of 2.98. On their own k-mesh, these sums have 0.48 states per eV and atom at the Fermi level.", "The resistivity times λ is 18.9 × 10⁻¹⁶ Ω m² in the ab plane and 51.5 along c, with a harmonic mean of 23.9."]}, "run_times": {"this_property": ["r²SCAN single point with band energies (8 atoms, 288 k-points, bands at 56 k-points): 16 s on 4 vCPUs (AMD EPYC).", "r²SCAN single point with band energies, 6 runs (8 atoms, 288 k-points): from 8 s (bands at 180 k-points) to 23 s (bands at 1,121 k-points) on 16 vCPUs (AMD EPYC), summing to 84 s.", "BoltzTraP2, band interpolation and Boltzmann transport, 4 runs (8 atoms, 5 bands): from 4 s (56 irreducible k-points) to 10 s (1,121 irreducible k-points) on 4 vCPUs (AMD EPYC), summing to 22 s.", "Together these used 25 vCPU-minutes."]}}